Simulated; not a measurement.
{"formula": "Rb4H2BrCl", "space_group": "P2/m", "property": "effective masses", "method": {"name": "r²SCAN+rVV10 without spin–orbit coupling or phonons, as the bare bands' conductivity masses, averaged over each edge's carriers at 300 K", "program": "The DFT code and BoltzTraP2 26.3.1", "known_error": "We have no test on bands as narrow as its holes', whose masses depend strongly on the functional, and whose real carriers often hop as small polarons, while in our tests the electrons' masses of 12 semiconductors were 8% off HSE06's."}, "notes": ["A carrier's mass is the harmonic mean over directions.", "The distance to the next band is the least at one k-point, among the states within 0.1 eV of the edge.", "A density-of-states mass gives the effective density of states at 300 K, and can lie under the conductivity mass where a band isn't parabolic.", "Values are capped at 50 mₑ. A heavier mass is only rough, and the interpolation's noise can make it far too light.", "Coordinates of k are in the reciprocal axes of the conventional cell.", "The remaining notes are on the crystal's structure and ground state.", "The gap in r²SCAN+rVV10 is typically 20 to 30% too narrow, by our tests."], "structure": {"cell": {"a": 7.763, "b": 4.481, "c": 7.831, "beta": 109.3}, "sites": [["Rb", "2m", 0.2672, 0, 0.7812], ["Rb", "2n", 0.248, 0.5, 0.2242], ["H", "1a", 0, 0, 0], ["H", "1e", 0.5, 0.5, 0], ["Br", "1f", 0, 0.5, 0.5], ["Cl", "1g", 0.5, 0, 0.5]], "relaxed_in": "r²SCAN+rVV10", "starting_structure": "a calculated one from the Alexandria database"}, "values": {"electron_mass_mₑ": 0.5, "electron_masses_by_direction_mₑ": {"normal to the ab plane": 0.43, "along a": 0.54, "along b": 0.54}, "electron_density_of_states_mass_mₑ": 0.49, "effective_density_of_conduction_states_at_300_K_per_cm3": 8.7e+18, "conduction_bottom_at": "zone-boundary point k = (0, 0, 0.5)", "distance_to_the_next_conduction_band_eV": 0.36, "hole_mass_mₑ": 14, "hole_masses_by_direction_mₑ": {"along b": 7.2, "at 6° from a": 16, "at 6° from the normal to the ab plane": "over 50"}, "hole_density_of_states_mass_mₑ": 12, "effective_density_of_valence_states_at_300_K_per_cm3": 9.8e+20, "valence_top_at": "zone-boundary point k = (0.5, 0.5, 0)", "distance_to_the_next_valence_band_eV": 0.14}, "ground_state": {"method": "r²SCAN+rVV10", "program": "dft", "energy_above_hull_meV_per_atom": 20, "magnetic_order": "none"}, "notes_on_the_results": {"notes": ["Holes, whose edge lies at the zone-boundary point k = (0.5, 0.5, 0): 7.15 mₑ along b, 15.5 at 6° from a and 88 at 6° from the normal to the ab plane, with a harmonic mean of 13.9. Their density-of-states mass, with all bands and valleys, is 11.5 mₑ. At the edge's own wavevector, the next band lies 0.15 eV lower. Among the states within 0.1 eV of the edge, that vertical distance falls to about 0.14 eV."]}, "run_times": {"this_property": ["r²SCAN+rVV10 single point with band energies, 5 runs (8 atoms, 36 k-points): from 6 s (bands at 138 k-points) to 13 s (bands at 320 k-points) on 16 vCPUs, summing to 46 s.", "BoltzTraP2, band interpolation and Boltzmann transport (8 atoms, 4 bands, 462 irreducible k-points): 3 s on 4 vCPUs (AMD EPYC).", "Together these used 12 vCPU-minutes."]}}